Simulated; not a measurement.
{"subject": "Diffusion of one Bi adatom on Fe(110)", "series": ["Adatoms on Fe(110), in which the adatom changes", "Bi adatoms on metals' bcc (110) faces, in which the substrate's metal changes"], "substrate": "The cell has Fe₆₄ and one adatom, in 9.91 × 9.91 Å at 109°, and is 21.6 Å high. It was cut from the bcc crystal (a = 2.861 Å in RPBE), with close-packed rows along x, and its lowest 32 atoms are held. In RPBE the slab's moments of over 0.3 μB are all parallel. The clean slab was relaxed in each semilocal method, also from one random shake, which found nothing lower by over 0.02 eV. No other reconstruction was tried, whatever the real face does.", "method": {"RPBE": "Plane-wave PAW in the DFT code, with a cutoff of 420 eV (the middle of a smooth one), 3 × 3 k-points centred on Γ, Gaussian smearing of 0.15 eV extrapolated to zero, and a dipole correction. Spin is collinear, with a free moment. Each site and saddle is converged to 0.03 eV/Å on DFT's own forces, and each saddle's DFT curvature along its path is negative or nearly zero, unless a doubt says otherwise. Forces had an SCF tolerance of 1e-6 eV an atom, which is looser than the default. Each energy had the default, and the program's search for lower electronic states. In a magnetic slab that search keeps the order of the slab's moments.", "r²SCAN+rVV10": "Converged in the same way at its own lattice constant (-0.2%), with a cutoff of 510 eV. Its points began at RPBE's, and it had no search of its own for other sites or paths.", "search": "The learned potential PET-OMat-S v1.0.0, corrected to this case's 12 RPBE points, proposed the structures. From 6 unlike places it found 1 site and traced 2 paths between sites, and 4 exchanges with one surface atom, of which DFT followed the lowest if it came within about 0.6 eV of the hops. Every energy here is DFT's, but which sites a saddle joins, and the stability of each point in other directions, rest on that corrected potential. An exchange that DFT didn't follow can still end far below the adatom's lowest site.", "left_out": "The energies have no zero-point or thermal part, and no spin–orbit coupling. The cell is neutral, and the surface has no defects but those named."}, "known_errors": ["Against 87 measured barriers on flat faces, mostly of metals, r²SCAN+rVV10's median error is 26% (0.08 eV), more often too high than too low, which misses our mark of 20%. Between cases that share an adatom or a substrate and differ by over 0.1 eV, it has the right order in 169 of 186 pairs, with a mean error of 47% of the mean difference. The measurements have errors too, and those of different laboratories sometimes differ severalfold. On the 67 that all three have, the median errors are 25% in r²SCAN+rVV10, 26% in PBEsol and 19% in RPBE.", "Against 26 measured adsorption energies of metal atoms, nearly all on metals, r²SCAN+rVV10's median error is 26% (0.53 eV; always guessing the measured median gives 15%), and it binds too strongly in 21. That misses our mark of 10%.", "A harder search from other starts, begun on another potential, was made for 24 random cases of this sort. It changed none of 31 barriers by over 0.03 eV, and 2 more had a value in only one of the searches. Rearranged structures are only met by chance, and it met one over 0.1 eV below the usual search's lowest in 1 of those cases. In one its lowest site was 1.6 eV (20%) higher.", "In 15 random cases on flat metals, two more layers with a finer k-mesh and more vacuum changed barriers by a mean of 0.01 eV (2% of their mean size) and at most 0.03 eV, and adsorption energies by a mean of 0.04 eV (1% or less of their mean size) and at most 0.14 eV. In 1 case the larger cell gave no barrier. In one more the two cells' lowest sites were unlike structures, 2.8 eV apart.", "In 11 random cases on flat metals, a wider cell changed barriers by a mean of 0.01 eV (3% of their mean size) and at most 0.07 eV, and adsorption energies by a mean of 0.04 eV (1% of their mean size) and at most 0.11 eV. In one more the two cells' lowest sites were unlike structures, 1.1 eV apart."], "meanings": "An adsorption energy is from the clean slab and the free atom, and is negative where the atom binds. A barrier for hopping is the highest saddle on the lowest route that was found from the adatom's lowest site to a copy of it, less that site's energy. A structure counts as rearranged, and not as a site, if an atom of the slab has left its place, or if the adatom lies over 2 Å below where it would touch the slab from above (by covalent radii).", "energies_eV": {"barrier for hopping, in the easiest direction": {"RPBE": 0.193, "r²SCAN+rVV10": 0.23}, "adsorption energy": {"RPBE": -3.424, "r²SCAN+rVV10": -4.057}}, "rates_per_second": {"about": "At 25, 100, 250 and 400 °C, for crossing one copy of that saddle from the site that its barrier counts from, by transition-state theory with no tunnelling or recrossing. Every method takes RPBE's prefactors, which treat the adatom alone, on a held slab, as a quantum harmonic oscillator. The prefactors haven't been checked against measurements, and an error of 0.1 eV in a barrier changes a rate 49-fold at 25 °C and 5.6-fold at 400 °C.", "hopping, in the easiest direction": {"prefactor": "1.1e12, 1.1e12, 1.1e12, 1.1e12 (from vibrations of 1.0, 1.6 and 3.3 THz at the site, and 1.5 and 3.4 THz across the saddle)", "RPBE": "5.8e8, 2.6e9, 1.5e10, 3.8e10", "r²SCAN+rVV10": "1.4e8, 8.3e8, 6.5e9, 2.0e10"}}, "routes_in_RPBE": {"barrier for hopping, in the easiest direction": "Routes of this height span the whole plane. On the corrected potential one of them has 1 move, of 2.5 Å, and advances by (-0.8, 2.3) Å."}, "sites_and_saddles_in_RPBE": {"lowest site": {"place": "a long bridge (the lattice's own site)", "nearest_neighbours_A": "2 Fe at 2.66, 1 Fe at 2.90, 1 Fe at 2.91", "height_over_the_clean_slab's_outermost_atom_A": 2.14, "most_displaced_atom_of_the_slab": "Fe, by 0.09 Å", "adatom's_Bader_charge_e": 0.0, "adatom's_Hirshfeld_moment_muB_along_the_top_layer's": -0.24, "change_in_the_work_function_eV": -0.21, "atoms_around_the_adatom_A": "Bi 0.00 0.00 0.00; Fe 0.87 1.23 -2.18; Fe -0.87 -1.24 -2.18; Fe -1.62 1.14 -2.12; Fe 1.62 -1.15 -2.12; Fe 0.01 3.51 -2.12; Fe 3.31 1.17 -2.12; Fe -3.31 -1.18 -2.12; Fe -0.01 -3.52 -2.12; Fe 0.00 0.00 -4.17"}, "saddle of the hop": {"energy_over_the_lowest_site_eV": 0.193, "place": "a short bridge", "nearest_neighbours_A": "2 Fe at 2.61", "height_over_the_clean_slab's_outermost_atom_A": 2.18, "most_displaced_atom_of_the_slab": "Fe, by 0.11 Å", "adatom's_Bader_charge_e": 0.01, "adatom's_Hirshfeld_moment_muB_along_the_top_layer's": -0.24, "change_in_the_work_function_eV": -0.24, "adatom's_rough_share_of_the_motion_along_the_path": 0.97, "atoms_around_the_adatom_A": "Bi 0.00 0.00 0.00; Fe 0.41 -1.23 -2.27; Fe -0.42 1.24 -2.26; Fe 2.03 1.17 -2.12; Fe -2.04 -1.16 -2.12; Fe 2.87 -1.17 -2.16; Fe -2.88 1.18 -2.16"}}, "clean_surface": {"work_function_eV": {"RPBE": 4.62, "r²SCAN+rVV10": 4.99}, "top_layer's_d_band_centre_from_the_Fermi_level_eV": {"RPBE": {"Fe": -0.7}}, "largest_Hirshfeld_moment_of_an_atom_muB": {"RPBE": 2.73, "r²SCAN+rVV10": 2.88}}, "free_atom": {"moment_muB": {"RPBE": 3.0, "r²SCAN+rVV10": 3.0}}, "run_times": ["r²SCAN+rVV10 relaxation of a bulk metal in the DFT code (1 atoms): 10 s on 8 vCPUs (AMD EPYC).", "r²SCAN+rVV10 relaxation of a clean slab (64 atoms): 313 s on 16 vCPUs (AMD EPYC).", "RPBE relaxation of a bulk metal in the DFT code (1 atoms): 7 s on 8 vCPUs (AMD EPYC).", "RPBE relaxation of a clean slab, 2 runs (64 atoms): 170 to 349 s each on 16 vCPUs (Intel Xeon).", "search for sites and paths on the learned potential PET-OMat-S v1.0.0 (65 atoms): 120 s on 8 vCPUs (AMD EPYC).", "RPBE single points that steer the search in the DFT code, 3 runs (65 atoms): 12 to 17 s each on one H100.", "search for sites and paths on the learned potential PET-OMat-S v1.0.0, corrected to the DFT points so far, 2 runs (65 atoms): 124 to 180 s each on 8 vCPUs (AMD EPYC, Intel Xeon).", "RPBE points that settle a minimum, and its search for lower states, in the DFT code (65 atoms): 55 s on one H100.", "RPBE points that settle a saddle, and its search for lower states, in the DFT code (65 atoms): 30 s on one H100.", "RPBE single point of a clean slab, with the search for lower states, in the DFT code (64 atoms): 142 s on 16 vCPUs (AMD EPYC).", "RPBE states of a free atom in the DFT code (1 atoms): 14 s on 8 vCPUs (AMD EPYC).", "RPBE single points for the adatom's vibrations in the DFT code, 2 runs (65 atoms): 21 to 31 s each on one H100.", "r²SCAN+rVV10 single point of a clean slab, with the search for lower states, in the DFT code (64 atoms): 958 s on 16 vCPUs (Intel Xeon).", "r²SCAN+rVV10 states of a free atom in the DFT code (1 atoms): 66 s on 8 vCPUs (AMD EPYC).", "r²SCAN+rVV10 points that settle a minimum, and its search for lower states, in the DFT code (65 atoms): 40 s on one H100.", "r²SCAN+rVV10 points that settle a saddle, and its search for lower states, in the DFT code (65 atoms): 40 s on one H100."]}